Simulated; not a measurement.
{"formula": "C7H8O4", "space_group": "P2_1/c", "property": "band gap", "method": {"name": "HSE06, without phonons or spin–orbit coupling, but for the values that name the coupling", "program": "dft", "known_error": "In our tests on crystals of molecules or rare-gas atoms, HSE06's gap was 2 to 4.6 eV narrower than our G₀W₀'s and 3.8 narrower than one measured band gap, though 0.3 above one edge of absorption."}, "notes": ["HSE06's band edges were sought on its k-mesh, at points where the ground state's bands lie at or near their edges, and where its own levels pointed to a narrower gap. So a place that symmetry doesn't fix is usually taken from those bands, and is only rough.", "Coordinates of k are in the reciprocal axes of the conventional cell."], "structure": {"cell": {"a": 9.347, "b": 6.335, "c": 11.26, "beta": 95.21}, "sites": [["C", "4e", 0.0351, 0.0342, 0.3487], ["C", "4e", 0.1933, 0.0587, 0.3466], ["C", "4e", 0.2199, 0.2299, 0.9028], ["C", "4e", 0.2531, 0.032, 0.2231], ["C", "4e", 0.2758, 0.6106, 0.9288], ["C", "4e", 0.3584, 0.6538, 0.7374], ["C", "4e", 0.4136, 0.6455, 0.869], ["H", "4e", 0.1662, 0.0097, 0.1533], ["H", "4e", 0.2119, 0.7552, 0.9245], ["H", "4e", 0.2904, 0.5598, 0.0216], ["H", "4e", 0.3089, 0.1777, 0.2035], ["H", "4e", 0.3009, 0.6973, 0.2194], ["H", "4e", 0.4427, 0.6416, 0.6767], ["H", "4e", 0.4689, 0.712, 0.4024], ["H", "4e", 0.4857, 0.5105, 0.8857], ["O", "4e", 0.0179, 0.6919, 0.0841], ["O", "4e", 0.0475, 0.0971, 0.6925], ["O", "4e", 0.0982, 0.1599, 0.95], ["O", "4e", 0.3261, 0.1239, 0.9167]], "relaxed_in": "r²SCAN+rVV10", "starting_structure": "a measured one from the Crystallography Open Database"}, "values": {"band_gap_eV": 6.27, "gap_type": "indirect", "valence_top_at": "zone-boundary point k = (0, 0.5, 0)", "conduction_bottom_at": "zone-boundary point k = (0.5, 0, 0)", "least_direct_gap_eV": 6.36, "least_direct_gap_at": "near k = (0.5, 0.33, 0)", "band_gap_with_spin_orbit_eV": 6.27}, "ground_state": {"method": "r²SCAN+rVV10", "program": "dft", "energy_above_hull_meV_per_atom": 335, "band_gap_eV": 4.75, "magnetic_order": "none"}, "notes_on_the_results": {"notes": ["Spin–orbit coupling doesn't change the gap in r²SCAN on this structure, and so is taken not to change HSE06's.", "The remaining notes are on the crystal's structure and ground state.", "Its volume ends 6% smaller than in the measured structure from which it began. The calculation leaves out thermal and zero-point expansion."]}, "run_times": {"this_property": ["HSE06 single point with band energies (76 atoms, 12 k-points, bands at 7 k-points): 34 s on 32 vCPUs (AMD EPYC).", "r²SCAN single point, 2 runs (76 atoms): 9 s (18 k-points) and 18 s (60 k-points) on 16 vCPUs.", "r²SCAN single point with band energies, 3 runs (76 atoms, 18 k-points): from 8 s (bands at 9 k-points) to 34 s (bands at 50 k-points) on 16 vCPUs (AMD EPYC), summing to 69 s.", "r²SCAN+SOC single point with band energies (76 atoms, 18 k-points, with a search for the band edges over many further k-points): 23 s on 16 vCPUs (AMD EPYC).", "Together these used 50 vCPU-minutes.", "Of these, the runs added for a study of the band edges with spin–orbit coupling (methods run: r²SCAN, r²SCAN+SOC) used 32 vCPU-minutes.", "A calculation may also rest on runs that weren't added for it."]}}